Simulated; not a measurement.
{"formula": "Fr2AsCl5", "space_group": "I4mm", "property": "spin–orbit splittings at the band edges", "method": {"name": "r²SCAN with spin–orbit coupling", "program": "dft", "known_error": "In our tests on 11 semiconductors with no atom heavier than tellurium, r²SCAN's split-off energies were typically 5% under the measured ones (in Carrier and Wei, arXiv:cond-mat/0403409), while its gaps are usually too narrow, and its spin splittings have had only one test against measurement (Sakano et al., arXiv:1205.3005)."}, "notes": ["The bands, and so the gap, were made self-consistent with spin–orbit coupling, with no atom moved.", "Coordinates of k are in the reciprocal axes of the conventional cell.", "The remaining notes are on the crystal's structure and ground state.", "Nearly all the compounds of Fr from which the hull is built are copies of like elements' compounds, so a missing competing phase is likelier than usual.", "The gap of a halide in r²SCAN+rVV10 is typically 25 to 35% too narrow, by our tests."], "structure": {"cell": {"a": 7.686, "c": 9.461}, "sites": [["Fr", "4b", 0, 0.5, 0], ["As", "2a", 0, 0, 0.2427], ["Cl", "2a", 0, 0, 0.0088], ["Cl", "8c", 0.2301, 0.2301, 0.2499]], "relaxed_in": "r²SCAN+rVV10", "starting_structure": "a guess, made by putting other elements into another crystal's structure, with its cell estimated from like compounds, by learned potentials and a fit to DFT's volumes"}, "values": {"r²SCAN_gap_without_the_coupling_eV": 3.4, "r²SCAN_gap_with_the_coupling_eV": 3.38, "valence_top_at": "zone-boundary point k = (0.5, 0.5, 0.5)", "conduction_bottom_at": "near k = (0.01, 0.01, 0)", "valence_spin_splitting_meV": 0, "conduction_spin_splitting_meV": 1, "conduction_spin_splitting_coefficient_α_eV_Å": "under 0.05"}, "ground_state": {"method": "r²SCAN+rVV10", "program": "dft", "energy_above_hull_meV_per_atom": 40, "magnetic_order": "none"}, "notes_on_the_results": {"notes": ["Without the coupling, neither edge is a threefold level that lies clear of the other bands, so no split-off energy is given.", "Spins at the valence edge: the band's two branches lie within 1 meV of each other. The edge is a valley away from the k-points at which time reversal makes them meet, so it has no linear coefficient.", "Spins at the conduction edge: the band's two branches lie 1.2 meV apart. The edge lies 0.012 Å⁻¹ from Γ, where time reversal makes them meet, and under 1 meV lower than the band there. Near Γ they have no splitting that is linear in k, or one with a coefficient under 0.05 eV Å. The fit gives about 0.048, which is too small to be resolved here."]}, "run_times": {"this_property": ["r²SCAN single point, 2 runs (8 atoms): 9 s (45 k-points) and 23 s (5×5×5 k-mesh) on 4 vCPUs (Intel Xeon).", "r²SCAN single point with band energies, 2 runs (8 atoms, 45 k-points): 23 s (bands at 30 k-points) and 31 s (bands at 38 k-points) on 4 vCPUs (Intel Xeon).", "r²SCAN+SOC single point with band energies (8 atoms, 45 k-points, with a search for the band edges over many further k-points): 1.8 min on 16 vCPUs (Intel Xeon).", "Together these used 35 vCPU-minutes."]}}